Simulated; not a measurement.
{"guest": "Mg", "face": "tetragonal WSi₂(112)", "about": "Mg in place of W, from the face inwards. That bears on whether it gathers at the face of a growing film of WSi2, or is buried in it. The face was cut from the crystal with a = 3.23, c = 7.86 Å, with Si outermost. Its outer atoms shift off their symmetric places, in patterns that lie within 0.02 eV a cell of one another.", "method": "Plane-wave PAW DFT in VASP 6.6.1, with its usual datasets at 450 eV. rev-vdW-DF2 made the structures, from the proposals of the learned potential PET-MAD. RPBE, BEEF-vdW and r²SCAN+rVV10 are single points on those, with all lengths scaled to each one's own lattice. The face is an ideal one, in a small cell with no other defect, and energies are electronic unless they say otherwise. The slab is W20Si48, 10.4 Å thick with its lowest 20 atoms held, in a cell of 0.83 nm² by 24 Å. Its k-mesh is 3×2 shifted for structures and 4×4 shifted for energies, which are extrapolated from a Gaussian smearing of 0.2 eV, and have a dipole correction. The slab's runs have no spin, and each state was tested for a magnet from one start in rev-vdW-DF2. Against rev-vdW-DF2's, lengths are +0.5% in RPBE, +0.0% in BEEF-vdW, -0.6% in r²SCAN+rVV10. The guest is counted from solid Mg, and the atom that it replaces from solid W, which needn't be in equilibrium with this compound.", "search": "One W atom was replaced in each of 3 of its planes. At each site, PET-MAD relaxed 32 starts up to 1.5 Å off the site, and DFT the lowest one or two that stayed within 2.4 Å of it and left the other atoms on theirs. Any structure in which whole planes of the film had slid was set aside, even if lower, since these values are for the unfaulted film. The guest may be lower between the atoms, on top of the face, or where a neighbour has filled the site, none of which is sought here, and nor is any barrier.", "known_errors": ["Our check against measurements, mostly quoted ones, had only lone atoms in pure metals, with no halogen and only two on a lattice site. It added the interstitials' zero-point energies. For the deepest H's energy against the enthalpy of solution in the bulk, in 14 cases (H), rev-vdW-DF2 was off by a mean 0.11 eV (24% of their mean size), and by 21% in the changes between them, which met our mark. The first figure is 42% in RPBE, 52% in BEEF-vdW and 23% in r²SCAN+rVV10. For the face's state against the deepest, beside the enthalpy of segregation, in 15 cases (C, S, Si and H), rev-vdW-DF2 was off by a mean 0.29 eV (23% of their mean size), and by 56% in the changes between them, which missed our mark. The first figure is 25% in RPBE, 25% in BEEF-vdW and 30% in r²SCAN+rVV10. Those on a lattice site were off by 0.70 eV (50%) and 0.75 eV (79%), against measurements that we had marked beforehand as weak.", "In random samples, the differences between a case's states and tops moved by a mean 0.01 eV (1% of their mean size) and at most 0.10 eV, in 174 cases, with two more k-points each way in rev-vdW-DF2. Lone atoms' formation energies then moved by a mean 0.01 eV (1% of their mean size) and at most 0.14 eV, in 171 cases. The Bader charges' grid wasn't tested.", "Our DFT code, a second code with its own datasets, differed on the energies between states and tops by a mean 0.02 eV (1% of their mean size) and at most 0.14 eV, in 122 cases, and in r²SCAN+rVV10 by a mean 0.02 eV (1% of their mean size) and at most 0.15 eV, in 122 cases. It didn't repeat the formation energies.", "On lattice sites, a larger slab moved those differences in rev-vdW-DF2 by a mean 0.11 eV (13% of their mean size) and at most 0.53 eV, in 18 cases, and the formation energies by a mean 0.09 eV (5% of their mean size) and at most 0.59 eV, in 20 cases.", "Between the atoms, a larger slab moved those differences in rev-vdW-DF2 by a mean 0.08 eV (4% of their mean size) and at most 0.37 eV, in 9 cases, and the formation energies by a mean 0.05 eV (4% of their mean size) and at most 0.20 eV, in 9 cases.", "With three times the starts, on the same potential, 1 of 119 states and 1 of 15 tops were new or over 0.05 eV lower."], "sites": [{"site_under_the_outermost_atoms_Å": 1.2, "the_guest_lies": "beside or over the vacancy, rather than in it", "formation_energy_eV": {"rev-vdW-DF2": 1.61, "RPBE": 1.79, "BEEF-vdW": 1.86, "r²SCAN+rVV10": 1.98, "range": "0.37 eV, 20% of their mean size", "signs": "agree"}, "energy_over_that_at_5.1_Å_eV": {"rev-vdW-DF2": -0.57, "RPBE": -0.47, "BEEF-vdW": -0.49, "r²SCAN+rVV10": -0.52, "range": "0.10 eV, 20% of their mean size", "signs": "agree"}, "in_rev-vdW-DF2": {"move_off_the_site_Å": 1.15, "height_over_the_clean_face's_outermost_atoms_Å": -0.12, "nearest_neighbours_Å": {"Si": [2.67, 2.7, 2.7, 2.86, 2.86, 2.87, 2.99]}, "bader_charge_e": 1.48, "largest_move_of_a_film_atom_Å": 0.95, "it_and_its_neighbours_Å": "Mg 0.00 0.00 -0.12; Si 0.00 2.56 0.63; Si -2.27 -1.42 -0.50; Si 2.27 -1.42 -0.50; Si 0.02 -2.84 0.15; Si 2.28 0.75 -1.69; Si -2.28 0.75 -1.69; Si 0.00 1.92 -2.41"}}, {"site_under_the_outermost_atoms_Å": 3.1, "the_guest_lies": "in the site", "formation_energy_eV": {"rev-vdW-DF2": 1.95, "RPBE": 2.03, "BEEF-vdW": 2.12, "r²SCAN+rVV10": 2.23, "range": "0.28 eV, 13% of their mean size", "signs": "agree"}, "energy_over_that_at_5.1_Å_eV": {"rev-vdW-DF2": -0.22, "RPBE": -0.22, "BEEF-vdW": -0.22, "r²SCAN+rVV10": -0.26, "range": "0.04 eV, 17% of their mean size", "signs": "agree"}, "in_rev-vdW-DF2": {"move_off_the_site_Å": 0.06, "height_over_the_clean_face's_outermost_atoms_Å": -3.08, "nearest_neighbours_Å": {"Si": [2.63, 2.67, 2.67, 2.67, 2.71, 2.71, 2.72, 2.73, 2.84, 2.88], "W": [3.14, 3.15]}, "bader_charge_e": 1.53, "largest_move_of_a_film_atom_Å": 0.26, "it_and_its_neighbours_Å": "Mg 0.00 0.00 -3.08; Si -0.06 -0.01 -0.45; Si -2.32 1.12 -3.77; Si 2.32 1.13 -3.76; Si 0.00 2.30 -4.44; Si 0.00 -2.32 -4.48; Si 0.00 -0.03 -5.79; Si -2.37 -1.18 -2.48; Si 2.39 -1.18 -2.50; Si -0.03 -2.32 -1.45; Si 0.00 2.37 -1.44; W -2.28 1.08 -1.21; W 2.29 1.08 -1.21"}}, {"site_under_the_outermost_atoms_Å": 5.1, "the_guest_lies": "in the site", "formation_energy_eV": {"rev-vdW-DF2": 2.17, "RPBE": 2.25, "BEEF-vdW": 2.34, "r²SCAN+rVV10": 2.5, "range": "0.33 eV, 14% of their mean size", "signs": "agree"}, "in_rev-vdW-DF2": {"move_off_the_site_Å": 0.04, "height_over_the_clean_face's_outermost_atoms_Å": -5.07, "nearest_neighbours_Å": {"Si": [2.65, 2.66, 2.68, 2.69, 2.69, 2.69, 2.69, 2.69, 2.7, 2.71], "W": [3.18, 3.18, 3.2, 3.2]}, "bader_charge_e": 1.54, "largest_move_of_a_film_atom_Å": 0.13, "it_and_its_neighbours_Å": "Mg 0.00 0.00 -5.07; Si 0.00 0.00 -7.73; Si 0.00 -0.01 -2.41; Si 2.34 1.14 -5.75; Si -2.33 -1.13 -4.38; Si 0.00 -2.31 -3.71; Si -2.34 1.14 -5.75; Si 2.34 -1.13 -4.38; Si 0.00 2.31 -3.69; Si 0.00 2.32 -6.47; Si 0.00 -2.30 -6.49; W -2.26 1.12 -3.14; W 2.26 1.12 -3.14; W 2.27 -1.12 -7.03; W -2.27 -1.12 -7.03"}}], "run_times": ["rev-vdW-DF2 single points on a crystal at several volumes in VASP, 3 runs (1 to 3 atoms): 327 to 495 s each on 16 vCPUs (AMD EPYC, Intel Xeon).", "RPBE single points on a crystal at several volumes in VASP, 3 runs (1 to 3 atoms): 21 to 76 s each on 16 vCPUs (AMD EPYC, Intel Xeon).", "BEEF-vdW single points on a crystal at several volumes in VASP, 3 runs (1 to 3 atoms): 228 to 552 s each on 16 vCPUs (AMD EPYC, Intel Xeon).", "r²SCAN+rVV10 single points on a crystal at several volumes in VASP, 3 runs (1 to 3 atoms): 94 to 250 s each on 16 vCPUs (AMD EPYC).", "a search with the learned potential PET-MAD, 4 runs (68 atoms): 67 to 108 s each on 16 vCPUs (AMD EPYC).", "rev-vdW-DF2 relaxation of a slab in VASP, with the learned potential PET-MAD choosing the steps, 5 runs (68 atoms): 475 to 779 s each on 16 vCPUs (AMD EPYC, Intel Xeon).", "rev-vdW-DF2 single point on a slab in VASP, with Bader's charges by critic2, 4 runs (68 atoms): 521 to 836 s each on 16 vCPUs (AMD EPYC).", "RPBE, BEEF-vdW and r²SCAN+rVV10 single points on a slab in VASP, 4 runs (68 atoms): 3,207 to 4,163 s each on 16 vCPUs (AMD EPYC, Intel Xeon).", "rev-vdW-DF2 test for spin in VASP, 4 runs (68 atoms): 764 to 1,288 s each on 16 vCPUs (AMD EPYC, Intel Xeon)."]}